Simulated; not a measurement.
{"material": "amorphous Sn₀.₆Hf₀.₄O₂ on Si", "family": "amorphous insulators on silicon, germanium and other cubic channels", "design": {"channel": "Si", "host": "Sn", "guest": "Hf", "share": 0.4, "nitrogen": 0}, "what": "one periodic stack of amorphous Sn₀.₆Hf₀.₄O₂ and Si(001), with two interfaces", "formula": "Hf16Sn24O96Si88", "method": "A stack is periodic, with two abrupt interfaces on Si(001), and has no native oxide, interlayer, hydrogen or fixed charge. The insulator has just enough extra anions to take the electrons of the faces' cut bonds. The insulator was melted and quenched between the faces by the learned potential PET-MAD, with every mass set to 25 u, under restraints that keep the channel whole, its back bonds free of anions, the anions apart and the film unpolarised. Then r²SCAN relaxed it for up to about eight steps at one k-point, with the channel's inner planes held, and lined up the two sides by the potentials at their atoms. The insulator's edges are medians over 6 cells of the glass alone, which PET-MAD quenched and r²SCAN relaxed. They are from PBE0 with 1/ε∞ of exact exchange, in one snapshot of PET-MAD's zero-point and 300 K vibrations. The channel's edges are HSE06's at r²SCAN's lattice, with the valence edge raised as spin–orbit coupling raises r²SCAN's. The code is our DFT code, but for the channel's lattice and spin–orbit shift and the glass's ε∞, which are VASP's.", "check_against_measurements": {"summary": "This method failed its check, against internal photoemission from one group on 12 channels and photoemission from seven groups on silicon. Between channels, a change in the insulator's conduction edge over the channel's valence edge was 0.68 eV off (root mean square), where 0.5 was allowed and predicting no change gives 0.70. A change of insulator was 0.69 eV off for electrons, against 0.64, and 0.87 for holes, against 0.92. Without silica, both were about twice as far off as predicting no change. Against internal photoemission, the conduction edges of insulators other than silica lay 0.5 eV too low on silicon, on average, and 0.5 eV too high on germanium. Barriers for holes were 0.7 eV too high on average, and Al₂O₃'s and HfO₂'s on silicon 0.9 to 2.3 eV too high. Nine of the alloy channels weren't compared, SiGe among them. The channel's gap, which the barrier for electrons subtracts, is unchecked, as are the density, the permittivity and the bonds.", "properties": {}}, "caveats": ["The potential feels no long-range field, and it sets where the ions near the interface end up, and so the interface's dipole. Melting eight pairs again in r²SCAN moved their mean barriers by up to 0.7 eV, and the standard errors leave that out.", "A stack has a gap if r²SCAN gives it over 0.3 eV at its one k-point. The others are averaged in, and the mean is unsound if they are the majority.", "By our own rule, a cell is partly crystallised if its cations' strongest Bragg peak is over half a perfect crystal's. Glassy ones have 0.15 to 0.4 of it, and some lie between.", "The hybrid's gaps of these glasses can miss those of real films by about 2 eV either way. Silica's is 9.9 eV against a measured 8.9 (Afanas'ev and Stesmans, 2000)."], "this_stack": {"electron_barrier_ev": -0.237, "hole_barrier_ev": 3.273, "r2scan_gap_at_one_k_point_ev": 0.317}, "mean_of_all_stacks": {"electron_barrier_ev": null, "hole_barrier_ev": null, "percent_with_a_gap": 40.0}, "partly_crystallised": false, "strongest_bragg_peak_of_the_cations": 0.31, "mean_atom_of_the_channel_faces": {"bonds_to_insulator_anions": 2.188, "bonds_to_insulator_cations": 0.0, "bonds_along_the_face": 0.0, "share_with_under_four_bonds": 0.0}, "largest_force_left_ev_angstrom": 0.171, "quench_ps": 14.1, "structure_from_learned_potential": {"lattice_angstrom": [[10.88, 0.0, 0.0], [0.0, 10.88, 0.0], [0.0, 0.0, 31.059]], "sites_fractional": [["Si", 0.0449, 0.9766, 0.4487], ["Si", 0.2327, 0.206, 0.4428], ["Si", 0.0012, 0.5638, 0.4407], ["Si", 0.2443, 0.7269, 0.4385], ["Si", 0.5195, 0.0413, 0.4446], ["Si", 0.7324, 0.2478, 0.4367], ["Si", 0.5367, 0.511, 0.4426], ["Si", 0.724, 0.7369, 0.4359], ["Si", 0.1293, 0.3532, 0.3991], ["Si", 0.3784, 0.1251, 0.3945], ["Si", 0.1412, 0.8694, 0.3934], ["Si", 0.3847, 0.6134, 0.3984], ["Si", 0.6282, 0.3813, 0.3916], ["Si", 0.8621, 0.1213, 0.3963], ["Si", 0.6113, 0.8831, 0.3984], ["Si", 0.8709, 0.6434, 0.3897], ["Si", 0.9983, 0.2423, 0.3518], ["Si", 0.256, 0.0014, 0.3501], ["Si", 0.0057, 0.7587, 0.3488], ["Si", 0.2503, 0.4946, 0.354], ["Si", 0.4999, 0.2532, 0.3505], ["Si", 0.7424, 0.9958, 0.3512], ["Si", 0.4959, 0.75, 0.3527], ["Si", 0.7549, 0.5034, 0.3491], ["Si", 0.125, 0.125, 0.3065], ["Si", 0.375, 0.375, 0.3065], ["Si", 0.125, 0.625, 0.3065], ["Si", 0.375, 0.875, 0.3065], ["Si", 0.625, 0.125, 0.3065], ["Si", 0.875, 0.375, 0.3065], ["Si", 0.625, 0.625, 0.3065], ["Si", 0.875, 0.875, 0.3065], ["Si", 0.0, 0.0, 0.2627], ["Si", 0.25, 0.25, 0.2627], ["Si", 0.0, 0.5, 0.2627], ["Si", 0.25, 0.75, 0.2627], ["Si", 0.5, 0.0, 0.2627], ["Si", 0.75, 0.25, 0.2627], ["Si", 0.5, 0.5, 0.2627], ["Si", 0.75, 0.75, 0.2627], ["Si", 0.125, 0.375, 0.2189], ["Si", 0.375, 0.125, 0.2189], ["Si", 0.125, 0.875, 0.2189], ["Si", 0.375, 0.625, 0.2189], ["Si", 0.625, 0.375, 0.2189], ["Si", 0.875, 0.125, 0.2189], ["Si", 0.625, 0.875, 0.2189], ["Si", 0.875, 0.625, 0.2189], ["Si", 0.0, 0.25, 0.1751], ["Si", 0.25, 0.0, 0.1751], ["Si", 0.0, 0.75, 0.1751], ["Si", 0.25, 0.5, 0.1751], ["Si", 0.5, 0.25, 0.1751], ["Si", 0.75, 0.0, 0.1751], ["Si", 0.5, 0.75, 0.1751], ["Si", 0.75, 0.5, 0.1751], ["Si", 0.125, 0.125, 0.1314], ["Si", 0.375, 0.375, 0.1314], ["Si", 0.125, 0.625, 0.1314], ["Si", 0.375, 0.875, 0.1314], ["Si", 0.625, 0.125, 0.1314], ["Si", 0.875, 0.375, 0.1314], ["Si", 0.625, 0.625, 0.1314], ["Si", 0.875, 0.875, 0.1314], ["Si", 0.0013, 0.9975, 0.0876], ["Si", 0.2512, 0.249, 0.086], ["Si", 0.005, 0.4968, 0.0863], ["Si", 0.2502, 0.7483, 0.09], ["Si", 0.5041, 0.9986, 0.0865], ["Si", 0.7565, 0.2457, 0.0894], ["Si", 0.5011, 0.4989, 0.0884], ["Si", 0.7485, 0.7522, 0.0852], ["Si", 0.129, 0.368, 0.0398], ["Si", 0.3704, 0.116, 0.0423], ["Si", 0.126, 0.8687, 0.0461], ["Si", 0.3685, 0.619, 0.0473], ["Si", 0.6371, 0.3785, 0.0485], ["Si", 0.8766, 0.1195, 0.0444], ["Si", 0.6205, 0.8746, 0.0392], ["Si", 0.8813, 0.6286, 0.0436], ["Si", 0.9834, 0.2545, 0.9982], ["Si", 0.2695, 0.9653, 0.0032], ["Si", 0.0274, 0.7315, 0.0005], ["Si", 0.2336, 0.5195, 0.9985], ["Si", 0.5564, 0.2665, 0.9936], ["Si", 0.7279, 0.0297, 0.9992], ["Si", 0.4683, 0.7534, 0.0017], ["Si", 0.785, 0.4761, 0.0029], ["O", 0.3693, 0.809, 0.8381], ["Hf", 0.8965, 0.9808, 0.6169], ["O", 0.6274, 0.1468, 0.4523], ["Sn", 0.588, 0.6103, 0.732], ["O", 0.5083, 0.6611, 0.8807], ["O", 0.9053, 0.0891, 0.6768], ["O", 0.7443, 0.9102, 0.655], ["Hf", 0.2435, 0.9603, 0.6385], ["Sn", 0.0863, 0.8574, 0.7276], ["Hf", 0.3205, 0.0823, 0.733], ["O", 0.9619, 0.265, 0.7345], ["O", 0.3675, 0.8598, 0.9831], ["O", 0.2509, 0.9049, 0.7691], ["Sn", 0.5915, 0.2887, 0.7529], ["O", 0.8466, 0.6007, 0.5585], ["Sn", 0.742, 0.8873, 0.906], ["Hf", 0.8135, 0.5012, 0.6153], ["Sn", 0.3069, 0.9829, 0.8289], ["O", 0.0293, 0.4487, 0.9184], ["O", 0.4525, 0.2018, 0.7279], ["O", 0.7859, 0.1397, 0.6019], ["Sn", 0.3565, 0.1246, 0.5328], ["O", 0.2276, 0.0459, 0.9619], ["O", 0.5721, 0.0823, 0.6488], ["Hf", 0.6674, 0.6497, 0.8461], ["Sn", 0.8573, 0.4206, 0.7292], ["O", 0.7971, 0.9679, 0.9597], ["O", 0.7034, 0.6222, 0.6324], ["O", 0.014, 0.012, 0.7607], ["O", 0.9254, 0.5774, 0.485], ["Sn", 0.0734, 0.1764, 0.6844], ["O", 0.5151, 0.4375, 0.4862], ["O", 0.7347, 0.3793, 0.7749], ["O", 0.3723, 0.0383, 0.5942], ["Hf", 0.1806, 0.544, 0.8907], ["O", 0.2236, 0.2372, 0.8921], ["O", 0.3731, 0.9926, 0.8903], ["O", 0.0642, 0.7283, 0.5529], ["O", 0.6452, 0.1496, 0.9825], ["O", 0.9402, 0.8047, 0.6286], ["O", 0.2996, 0.2761, 0.5806], ["O", 0.0776, 0.0299, 0.6202], ["Sn", 0.6524, 0.2814, 0.8656], ["Hf", 0.0053, 0.6354, 0.8095], ["O", 0.1871, 0.2228, 0.7345], ["O", 0.013, 0.1822, 0.8314], ["Sn", 0.2922, 0.7195, 0.7866], ["Hf", 0.0966, 0.6941, 0.6196], ["O", 0.7949, 0.3114, 0.4789], ["Sn", 0.0644, 0.8221, 0.8975], ["O", 0.1629, 0.7934, 0.6707], ["O", 0.5249, 0.2903, 0.8146], ["O", 0.6247, 0.4649, 0.8771], ["O", 0.7542, 0.5209, 0.9549], ["O", 0.9946, 0.8008, 0.9563], ["Hf", 0.8936, 0.7632, 0.5281], ["O", 0.5697, 0.8845, 0.9271], ["O", 0.9632, 0.8078, 0.8126], ["O", 0.7781, 0.5902, 0.7203], ["O", 0.6655, 0.0981, 0.864], ["O", 0.9096, 0.0226, 0.4338], ["Sn", 0.0914, 0.3097, 0.7831], ["Sn", 0.1898, 0.8507, 0.5316], ["Hf", 0.8088, 0.7321, 0.6703], ["O", 0.9981, 0.4768, 0.7689], ["O", 0.2988, 0.245, 0.4872], ["O", 0.4182, 0.1958, 0.996], ["O", 0.5187, 0.211, 0.5554], ["O", 0.0305, 0.419, 0.4333], ["O", 0.6361, 0.622, 0.4516], ["O", 0.2304, 0.7303, 0.9105], ["O", 0.2389, 0.8192, 0.5943], ["O", 0.4764, 0.6667, 0.9586], ["O", 0.1226, 0.6981, 0.7567], ["O", 0.6056, 0.7482, 0.6921], ["Hf", 0.3389, 0.3106, 0.838], ["O", 0.8056, 0.0508, 0.7966], ["O", 0.1357, 0.9511, 0.8564], ["Sn", 0.6977, 0.1197, 0.5403], ["O", 0.5239, 0.4409, 0.7236], ["O", 0.9462, 0.5893, 0.6488], ["O", 0.9147, 0.9402, 0.8845], ["O", 0.2055, 0.0273, 0.5297], ["O", 0.6756, 0.8469, 0.8448], ["Hf", 0.4184, 0.8047, 0.9056], ["O", 0.4632, 0.0178, 0.492], ["Sn", 0.1481, 0.3691, 0.5945], ["O", 0.3504, 0.4727, 0.873], ["Sn", 0.6328, 0.9922, 0.8097], ["O", 0.8359, 0.5628, 0.836], ["O", 0.1858, 0.5382, 0.6092], ["O", 0.1314, 0.6311, 0.4484], ["Sn", 0.9709, 0.9957, 0.8236], ["O", 0.291, 0.7793, 0.4847], ["O", 0.0149, 0.6485, 0.8803], ["Hf", 0.0269, 0.2744, 0.8898], ["O", 0.2888, 0.4918, 0.9501], ["O", 0.125, 0.1031, 0.4522], ["O", 0.8793, 0.3621, 0.9968], ["O", 0.059, 0.3147, 0.6454], ["O", 0.465, 0.2518, 0.8919], ["O", 0.8466, 0.9144, 0.559], ["Sn", 0.4304, 0.1926, 0.6249], ["O", 0.1183, 0.3922, 0.8455], ["Sn", 0.705, 0.217, 0.6533], ["Sn", 0.86, 0.5253, 0.9011], ["O", 0.1243, 0.6203, 0.9901], ["O", 0.2742, 0.153, 0.8075], ["O", 0.7322, 0.3918, 0.5645], ["O", 0.6029, 0.6706, 0.7895], ["O", 0.7125, 0.1796, 0.718], ["O", 0.392, 0.9453, 0.6901], ["O", 0.8335, 0.3291, 0.8854], ["O", 0.7834, 0.7928, 0.4788], ["O", 0.6605, 0.952, 0.7433], ["O", 0.0327, 0.8842, 0.4902], ["Sn", 0.8367, 0.0229, 0.7324], ["O", 0.1578, 0.0106, 0.6989], ["O", 0.1875, 0.6257, 0.8297], ["O", 0.2798, 0.3948, 0.7832], ["O", 0.5569, 0.3204, 0.637], ["O", 0.7717, 0.703, 0.9009], ["O", 0.5404, 0.3737, 0.9592], ["Sn", 0.3459, 0.1442, 0.9259], ["O", 0.4616, 0.0135, 0.7915], ["O", 0.3901, 0.6287, 0.744], ["O", 0.9017, 0.841, 0.7177], ["O", 0.0153, 0.2072, 0.9504], ["O", 0.8022, 0.373, 0.6666], ["Hf", 0.4793, 0.5057, 0.9192], ["Sn", 0.3223, 0.4491, 0.7188], ["Hf", 0.5756, 0.9295, 0.6868], ["O", 0.0053, 0.3758, 0.5545], ["Sn", 0.5256, 0.4207, 0.5541], ["Hf", 0.8663, 0.4338, 0.5214], ["O", 0.2894, 0.1514, 0.6645]]}, "structure_after_r2scan": {"lattice_angstrom": [[10.88, 0.0, 0.0], [0.0, 10.88, 0.0], [0.0, 0.0, 31.059]], "sites_fractional": [["Si", 0.0442, 0.978, 0.4468], ["Si", 0.23, 0.2097, 0.4415], ["Si", 0.9994, 0.567, 0.4392], ["Si", 0.243, 0.7293, 0.4375], ["Si", 0.5179, 0.0439, 0.4431], ["Si", 0.7323, 0.248, 0.4348], ["Si", 0.5355, 0.513, 0.4407], ["Si", 0.7226, 0.738, 0.4343], ["Si", 0.1263, 0.3556, 0.3986], ["Si", 0.3768, 0.1282, 0.3943], ["Si", 0.1411, 0.8704, 0.3925], ["Si", 0.3838, 0.6154, 0.3982], ["Si", 0.6271, 0.3822, 0.391], ["Si", 0.8618, 0.123, 0.3949], ["Si", 0.6104, 0.8854, 0.3982], ["Si", 0.8688, 0.6451, 0.3886], ["Si", 0.9981, 0.2429, 0.3515], ["Si", 0.2562, 0.0025, 0.3495], ["Si", 0.006, 0.7585, 0.3483], ["Si", 0.2488, 0.4945, 0.354], ["Si", 0.5, 0.2532, 0.3498], ["Si", 0.7428, 0.9965, 0.3506], ["Si", 0.4965, 0.7506, 0.3523], ["Si", 0.7546, 0.5032, 0.3485], ["Si", 0.125, 0.125, 0.3065], ["Si", 0.375, 0.375, 0.3065], ["Si", 0.125, 0.625, 0.3065], ["Si", 0.375, 0.875, 0.3065], ["Si", 0.625, 0.125, 0.3065], ["Si", 0.875, 0.375, 0.3065], ["Si", 0.625, 0.625, 0.3065], ["Si", 0.875, 0.875, 0.3065], ["Si", 0.0, 0.0, 0.2627], ["Si", 0.25, 0.25, 0.2627], ["Si", 0.0, 0.5, 0.2627], ["Si", 0.25, 0.75, 0.2627], ["Si", 0.5, 0.0, 0.2627], ["Si", 0.75, 0.25, 0.2627], ["Si", 0.5, 0.5, 0.2627], ["Si", 0.75, 0.75, 0.2627], ["Si", 0.125, 0.375, 0.2189], ["Si", 0.375, 0.125, 0.2189], ["Si", 0.125, 0.875, 0.2189], ["Si", 0.375, 0.625, 0.2189], ["Si", 0.625, 0.375, 0.2189], ["Si", 0.875, 0.125, 0.2189], ["Si", 0.625, 0.875, 0.2189], ["Si", 0.875, 0.625, 0.2189], ["Si", 0.0, 0.25, 0.1751], ["Si", 0.25, 0.0, 0.1751], ["Si", 0.0, 0.75, 0.1751], ["Si", 0.25, 0.5, 0.1751], ["Si", 0.5, 0.25, 0.1751], ["Si", 0.75, 0.0, 0.1751], ["Si", 0.5, 0.75, 0.1751], ["Si", 0.75, 0.5, 0.1751], ["Si", 0.125, 0.125, 0.1314], ["Si", 0.375, 0.375, 0.1314], ["Si", 0.125, 0.625, 0.1314], ["Si", 0.375, 0.875, 0.1314], ["Si", 0.625, 0.125, 0.1314], ["Si", 0.875, 0.375, 0.1314], ["Si", 0.625, 0.625, 0.1314], ["Si", 0.875, 0.875, 0.1314], ["Si", 0.9987, 0.9994, 0.0874], ["Si", 0.2496, 0.2505, 0.0858], ["Si", 0.0033, 0.4978, 0.0862], ["Si", 0.2486, 0.7496, 0.0901], ["Si", 0.5028, 0.0004, 0.0858], ["Si", 0.7543, 0.2474, 0.089], ["Si", 0.4989, 0.5003, 0.0883], ["Si", 0.7469, 0.7535, 0.0853], ["Si", 0.1252, 0.3682, 0.0391], ["Si", 0.3658, 0.1163, 0.0422], ["Si", 0.1209, 0.8673, 0.0461], ["Si", 0.365, 0.6198, 0.0469], ["Si", 0.6313, 0.3779, 0.0479], ["Si", 0.8736, 0.1212, 0.0435], ["Si", 0.6193, 0.8757, 0.0383], ["Si", 0.8756, 0.6264, 0.0434], ["Si", 0.9776, 0.2569, 0.9975], ["Si", 0.2634, 0.965, 0.0034], ["Si", 0.0217, 0.73, 0.0013], ["Si", 0.2268, 0.5227, 0.999], ["Si", 0.5502, 0.2665, 0.9925], ["Si", 0.7241, 0.0328, 0.9987], ["Si", 0.464, 0.7562, 0.0023], ["Si", 0.7791, 0.4752, 0.0025], ["O", 0.3601, 0.8127, 0.8379], ["Hf", 0.8832, 0.9852, 0.6159], ["O", 0.626, 0.1493, 0.4514], ["Sn", 0.5807, 0.6149, 0.7329], ["O", 0.4951, 0.6647, 0.8799], ["O", 0.8904, 0.0945, 0.6774], ["O", 0.7308, 0.911, 0.6519], ["Hf", 0.2359, 0.965, 0.6388], ["Sn", 0.0746, 0.861, 0.7273], ["Hf", 0.3096, 0.0881, 0.7336], ["O", 0.9482, 0.2677, 0.7351], ["O", 0.3632, 0.8615, 0.9824], ["O", 0.241, 0.9077, 0.7691], ["Sn", 0.5769, 0.2965, 0.7538], ["O", 0.8367, 0.6025, 0.5569], ["Sn", 0.7334, 0.8889, 0.9065], ["Hf", 0.802, 0.5033, 0.6133], ["Sn", 0.2968, 0.9862, 0.8289], ["O", 0.0204, 0.4527, 0.9149], ["O", 0.439, 0.2101, 0.7277], ["O", 0.776, 0.1475, 0.6035], ["Sn", 0.3527, 0.1254, 0.5311], ["O", 0.2176, 0.0409, 0.9611], ["O", 0.5608, 0.0885, 0.65], ["Hf", 0.6557, 0.6529, 0.8467], ["Sn", 0.8465, 0.424, 0.729], ["O", 0.7927, 0.9758, 0.9577], ["O", 0.6934, 0.6261, 0.6302], ["O", 0.0032, 0.0137, 0.7607], ["O", 0.9256, 0.5816, 0.4842], ["Sn", 0.0637, 0.1752, 0.6814], ["O", 0.5129, 0.4406, 0.4852], ["O", 0.7199, 0.3913, 0.7737], ["O", 0.3649, 0.0446, 0.5941], ["Hf", 0.1729, 0.5527, 0.8922], ["O", 0.2107, 0.2374, 0.8928], ["O", 0.3602, 0.9957, 0.8902], ["O", 0.0578, 0.7301, 0.5524], ["O", 0.6393, 0.1504, 0.9808], ["O", 0.932, 0.8106, 0.6282], ["O", 0.2904, 0.2834, 0.5813], ["O", 0.0663, 0.0432, 0.6232], ["Sn", 0.6359, 0.2859, 0.8669], ["Hf", 0.9921, 0.6399, 0.8099], ["O", 0.1726, 0.2252, 0.7333], ["O", 0.0004, 0.1793, 0.8317], ["Sn", 0.2795, 0.7238, 0.7876], ["Hf", 0.0873, 0.7001, 0.619], ["O", 0.7932, 0.3127, 0.4779], ["Sn", 0.0567, 0.8279, 0.9004], ["O", 0.1537, 0.7977, 0.6706], ["O", 0.5119, 0.3, 0.8149], ["O", 0.6119, 0.4694, 0.8767], ["O", 0.7437, 0.5246, 0.9547], ["O", 0.9836, 0.8023, 0.9575], ["Hf", 0.8877, 0.7675, 0.527], ["O", 0.5609, 0.8919, 0.9258], ["O", 0.9419, 0.8092, 0.8088], ["O", 0.7693, 0.5944, 0.7191], ["O", 0.6535, 0.1054, 0.8621], ["O", 0.9089, 0.0245, 0.4323], ["Sn", 0.0793, 0.3109, 0.7821], ["Sn", 0.1829, 0.8523, 0.53], ["Hf", 0.7987, 0.7342, 0.6687], ["O", 0.987, 0.4809, 0.7689], ["O", 0.2933, 0.248, 0.487], ["O", 0.4113, 0.1945, 0.9944], ["O", 0.5086, 0.2211, 0.5547], ["O", 0.0273, 0.4214, 0.4325], ["O", 0.637, 0.6219, 0.4503], ["O", 0.2219, 0.7348, 0.9108], ["O", 0.2268, 0.8277, 0.5939], ["O", 0.473, 0.6724, 0.9579], ["O", 0.1115, 0.7024, 0.7568], ["O", 0.5955, 0.7496, 0.6916], ["Hf", 0.3212, 0.3149, 0.8389], ["O", 0.7949, 0.0517, 0.7966], ["O", 0.1249, 0.944, 0.8543], ["Sn", 0.6948, 0.1541, 0.5405], ["O", 0.512, 0.4485, 0.7231], ["O", 0.9335, 0.5937, 0.6466], ["O", 0.9058, 0.938, 0.8836], ["O", 0.2011, 0.0288, 0.5295], ["O", 0.6658, 0.8521, 0.8451], ["Hf", 0.4104, 0.8103, 0.9065], ["O", 0.4605, 0.0212, 0.4909], ["Sn", 0.1381, 0.3738, 0.5947], ["O", 0.3387, 0.4767, 0.8732], ["Sn", 0.6219, 0.9952, 0.8092], ["O", 0.8257, 0.565, 0.8368], ["O", 0.1741, 0.5433, 0.6087], ["O", 0.13, 0.6332, 0.4465], ["Sn", 0.9596, 0.9939, 0.8233], ["O", 0.2875, 0.7786, 0.4847], ["O", 0.0049, 0.6572, 0.8802], ["Hf", 0.0149, 0.2747, 0.8893], ["O", 0.2835, 0.4959, 0.9502], ["O", 0.1249, 0.1039, 0.451], ["O", 0.8745, 0.3646, 0.9919], ["O", 0.0485, 0.3209, 0.6458], ["O", 0.4487, 0.2501, 0.8901], ["O", 0.8467, 0.9209, 0.5578], ["Sn", 0.4201, 0.1994, 0.6245], ["O", 0.1135, 0.3848, 0.8432], ["Sn", 0.6938, 0.2216, 0.6551], ["Sn", 0.8482, 0.5272, 0.9015], ["O", 0.1172, 0.6205, 0.9864], ["O", 0.2628, 0.1547, 0.8063], ["O", 0.7242, 0.3898, 0.5619], ["O", 0.6013, 0.6825, 0.7891], ["O", 0.7006, 0.1888, 0.7198], ["O", 0.3817, 0.9499, 0.6895], ["O", 0.8202, 0.3332, 0.8849], ["O", 0.7799, 0.7952, 0.4776], ["O", 0.6494, 0.9581, 0.7417], ["O", 0.0291, 0.8858, 0.4889], ["Sn", 0.8264, 0.0289, 0.7329], ["O", 0.1495, 0.0128, 0.6994], ["O", 0.1756, 0.6274, 0.8297], ["O", 0.2703, 0.3968, 0.782], ["O", 0.5474, 0.3255, 0.6373], ["O", 0.7596, 0.7056, 0.9007], ["O", 0.5323, 0.3705, 0.9563], ["Sn", 0.3339, 0.1459, 0.927], ["O", 0.4511, 0.0178, 0.7909], ["O", 0.3817, 0.6348, 0.7458], ["O", 0.89, 0.848, 0.7156], ["O", 0.0088, 0.2082, 0.9493], ["O", 0.7909, 0.3785, 0.6665], ["Hf", 0.4687, 0.5113, 0.9202], ["Sn", 0.3117, 0.4579, 0.7197], ["Hf", 0.5653, 0.9309, 0.6853], ["O", 0.9973, 0.3795, 0.5542], ["Sn", 0.513, 0.4302, 0.5517], ["Hf", 0.8625, 0.4391, 0.5193], ["O", 0.2787, 0.1561, 0.6642]]}, "definitions": "The barrier for holes is the channel's valence edge less the insulator's, and that for electrons is the insulator's conduction edge less the channel's. By our own rule, the glass's valence edge passes over one filled level for every 20 anions, which in oxides usually puts it 0.2 to 0.7 eV under the highest, and with nitrogen can put it further. Its conduction edge passes over up to as many empty levels that are spread over fewer than ten atoms.", "notes_on_the_results": {"why_null": "Most of this design's stacks have no gap, so charge can cross their interfaces and pin the line-up. The mean barriers are left null, as are those of each stack with no gap."}, "run_times": ["r²SCAN and HSE06 on the channel's crystal in our DFT code (8 atoms): 26 s on 16 vCPUs (Intel Xeon).", "melt, quench and vibrations of the glass with PET-MAD, 6 runs (105 atoms): 1,326 to 1,436 s each on 4 vCPUs (Intel Xeon).", "r²SCAN relaxation of the glass in our DFT code, 6 runs (105 atoms): 171 to 917 s each on 16 vCPUs (AMD EPYC, Intel Xeon).", "levels of the glass in our DFT code, once with HSE06 and twice with dielectric-dependent PBE0, 6 runs (105 atoms): 366 to 795 s each on 16 vCPUs (AMD EPYC, Intel Xeon).", "melt and quench of the insulator on the channel with PET-MAD, 10 runs (224 atoms): 489 to 1,281 s each on 16 vCPUs (AMD EPYC, Intel Xeon).", "r²SCAN relaxation of the stack in our DFT code, 10 runs (224 atoms): 305 to 777 s each on 16 vCPUs (AMD EPYC, Intel Xeon)."]}